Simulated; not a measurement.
{"formula": "CuBSeS", "space_group": "Cc", "property": "surface energy and band edges", "of": {"face": "(2 0 -1)", "terminations": ["Se, with B at 0.13 Å beneath it as cut", "CuS, with B at 0.20 Å beneath it as cut"]}, "method": {"name": "r²SCAN on a slab, with HSE06 for the band edges that are marked so", "program": "dft", "known_error": "In our tests on ten faces, ionisation energies were on average 0.4 eV off in HSE06 and 0.8 in r²SCAN, and up to 1.1 and 1.7 too low (MgO), and seven faces' affinities 0.3 and 0.4 eV off on average, and up to 0.9 and 1.2; the surface energy is untested."}, "notes": ["The band edges are the crystal's own, and leave out the face's states in the gap, which either side may hold.", "The cut breaks 2.9 B–S (1.95 Å), 2.9 B–Se (2.09 Å), 2.9 Cu–S (2.26 Å) and 2.9 Cu–Se (2.39 Å) bonds per nm², for the two new faces together.", "The slab's two sides differ, so its energy and stress are their means, and any pair of numbers is in the order of the terminations.", "The slab is bare and stoichiometric. A learned potential (PET-OMat) chose its cut and starting positions, from which r²SCAN relaxed it, with its middle held. A reconstruction may have been missed.", "The remaining notes are on the crystal's structure and ground state.", "r²SCAN puts Cu's and Ag's filled d levels too high, so such a compound's gap is typically 0.6 to 1.1 eV too narrow, and can close."], "values": {"mean_surface_energy_J_per_m2": 0.31, "ionisation_energy_eV": [4.96, 5.03], "electron_affinity_eV": [3.31, 3.39], "ionisation_energy_hse06_eV": [5.52, 5.53], "electron_affinity_hse06_eV": [3.14, 3.15], "empty_surface_states_below_conduction_bottom_eV": 0.51, "mean_tensile_surface_stress_averaged_over_directions_N_per_m": 1.5, "outer_atoms_move_out_from_slab_middle_A": [{"Se": 0.39}, {"Cu": -0.4, "S": 0.29}]}, "structure": {"cell": {"a": 7.272, "b": 7.272, "c": 5.846, "beta": 127.08}, "sites": [["Cu", "4a", 0, 0.137, 0], ["B", "4a", 0.0228, 0.385, 0.5011], ["Se", "4a", 0.165, 0.1479, 0.7502], ["S", "4a", 0.1161, 0.4019, 0.2516]], "relaxed_in": "r²SCAN", "starting_structure": "a calculated one from the Open Quantum Materials Database", "slab": {"atoms": 40, "thickness_A": 18.2, "surface_cell": {"a": 5.91, "b": 5.91, "gamma": 104.1}}}, "ground_state": {"method": "r²SCAN", "program": "dft", "energy_above_hull_meV_per_atom": 35, "magnetic_order": "none"}, "run_times": {"this_property": ["The learned potential PET-OMat, first guess at the structure, which DFT may not use (8 atoms): 12 s on 4 vCPUs (Intel Xeon).", "The learned potential PET-OMat, screening and relaxations of candidate slabs, 3 runs (at most 128 atoms): from 74 s (1 face) to 3.5 min (13 faces) on 16 vCPUs, summing to 7.4 min.", "r²SCAN relaxation in a fixed cell, 2 runs (24 atoms, 9 k-points, cell with vacuum, 5 steps): 28 to 31 s each on 4 vCPUs (AMD EPYC).", "r²SCAN single point, 5 runs: from 9 s (8 atoms, 112 k-points) to 41 s (24 atoms, 16 k-points, cell with vacuum) on 4 vCPUs (AMD EPYC), summing to 1.8 min.", "r²SCAN relaxation in a fixed cell, 6 runs (cell with vacuum): from 17 s (24 atoms, 9 k-points, 5 steps) to 90 s (72 atoms, 10 k-points, 5 steps) on 16 vCPUs (AMD EPYC), summing to 3.6 min.", "r²SCAN single point, 11 runs: from 12 s (24 atoms, 16 k-points, cell with vacuum) to 2.6 min (72 atoms, 44 k-points, cell with vacuum) on 16 vCPUs (AMD EPYC), summing to 7.8 min.", "r²SCAN single point, 4 runs: from 15 s (8 atoms, 112 k-points) to 23 s (24 atoms, 9 k-points, cell with vacuum) on 4 vCPUs (AMD EPYC), summing to 80 s.", "r²SCAN single point with band energies, 4 runs (cell with vacuum): from 48 s (40 atoms, 16 k-points, bands at 38 k-points) to 2.5 min (72 atoms, 18 k-points, bands at 22 k-points) on 16 vCPUs (AMD EPYC), summing to 5.3 min.", "r²SCAN single point with band energies, 2 runs (8 atoms, bands at 1 k-point): 8 s (75 k-points) and 9 s (60 k-points) on 4 vCPUs (AMD EPYC).", "HSE06 single point with band energies (8 atoms, 75 k-points, bands at 2 k-points): 16 s on 16 vCPUs (AMD EPYC).", "HSE06 single point, 4 runs (cell with vacuum): from 38 s (24 atoms, 9 k-points) to 3.7 min (48 atoms, 8 k-points) on 16 vCPUs (AMD EPYC), summing to 5.9 min.", "Together these used 8.4 vCPU-hours.", "These runs were for 4 cuts of its faces together."]}}